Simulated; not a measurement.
{"formula": "C15H19N", "space_group": "P-1", "property": "orbital make-up of the electronic states", "method": {"name": "r²SCAN+rVV10, with Löwdin's projections of the states", "program": "our DFT code", "known_error": "In our tests on 61 crystals, our DFT code and VASP agreed within 0.05 eV on a centre and 1 point on a share nine times in ten, but another choice of orbitals often changes a share by 10 to 60% of itself, and typically moves a centre by 0.1 eV, or by 0.3 for an early metal's d and 0.7 for a metal's p."}, "notes": ["Our DFT code projects the states on free atoms' orbitals, made orthogonal by Löwdin's method, and our own script averages over energy, so counts and shares are approximate.", "A shell's centre is the mean energy of the middle 80% of its filled states, over all its element's atoms, and its marks are the means around their 10% and 90% points. Its count includes its share of the bonds, so a formally empty shell has one too.", "What a shell has below the lowest energy that is counted, as in the 2s bands of N, O and F, is left out, so its count can be short.", "Energies are from the valence-band top, and states are counted down to −12 eV. A shell may have gaps between its marks, so its centre is a mean and needn't be a level. Weight in a distant band can pull a mark far out, and the centre too.", "The shares of the highest filled and the lowest empty state are means over any states that are degenerate with them. Those within 0.3 eV can differ, since a flatter band nearby can outweigh that state.", "The rest of the states lies in shells that aren't named, such as most elements' outer s, or in no orbital, as between the atoms.", "The remaining notes are on the crystal's structure and ground state.", "In a crystal of molecules, the gap in r²SCAN+rVV10 was typically 35 to 45% narrower than by G₀W₀ in our tests."], "values": {"filled_shells": {"C 2p": {"electrons_per_atom": 2.9, "centre_eV": -4.9, "lower_mark_eV": -9.1, "upper_mark_eV": -1.6}, "H 1s": {"electrons_per_atom": 0.7, "centre_eV": -5.48, "lower_mark_eV": -9.8, "upper_mark_eV": -2.3}, "N 2p": {"electrons_per_atom": 3.4, "centre_eV": -3.57, "lower_mark_eV": -8.6, "upper_mark_eV": -0.1}}, "shares_within_0.3_eV_of_the_valence_band_top_percent": {"N 2p": 54, "H 1s": 20, "C 2p": 19, "the rest": 7}, "shares_within_0.3_eV_of_the_conduction_band_bottom_percent": {"C 2p": 88, "H 1s": 3, "the rest": 9}, "shares_of_the_highest_filled_state_percent": {"N 2p": 50, "C 2p": 23, "H 1s": 20, "the rest": 6}, "shares_of_the_lowest_empty_state_percent": {"C 2p": 89, "H 1s": 2, "the rest": 9}}, "structure": {"cell": {"a": 5.693, "b": 10.206, "c": 10.755, "alpha": 68.99, "beta": 87.6, "gamma": 79.82}, "sites": [["C", "2i", 0.0226, 0.1416, 0.3414], ["C", "2i", 0.0271, 0.8124, 0.9298], ["C", "2i", 0.0582, 0.7873, 0.0753], ["C", "2i", 0.1638, 0.2273, 0.1167], ["C", "2i", 0.1675, 0.8995, 0.7042], ["C", "2i", 0.1883, 0.2044, 0.2516], ["C", "2i", 0.1924, 0.8763, 0.8387], ["C", "2i", 0.2726, 0.4231, 0.6125], ["C", "2i", 0.2923, 0.3179, 0.543], ["C", "2i", 0.3382, 0.5641, 0.1287], ["C", "2i", 0.3429, 0.6961, 0.263], ["C", "2i", 0.3817, 0.8292, 0.2853], ["C", "2i", 0.4303, 0.5036, 0.7882], ["C", "2i", 0.4369, 0.4171, 0.6997], ["C", "2i", 0.4686, 0.7844, 0.4296], ["H", "2i", 0.0405, 0.1248, 0.4462], ["H", "2i", 0.0341, 0.8898, 0.0897], ["H", "2i", 0.0811, 0.2703, 0.8671], ["H", "2i", 0.1117, 0.5034, 0.5937], ["H", "2i", 0.1448, 0.2573, 0.5752], ["H", "2i", 0.1901, 0.5091, 0.1785], ["H", "2i", 0.1934, 0.6544, 0.326], ["H", "2i", 0.2184, 0.9086, 0.2662], ["H", "2i", 0.2635, 0.3742, 0.4353], ["H", "2i", 0.295, 0.2753, 0.0468], ["H", "2i", 0.2976, 0.9492, 0.6349], ["H", "2i", 0.2733, 0.4923, 0.8512], ["H", "2i", 0.3376, 0.2359, 0.2863], ["H", "2i", 0.3422, 0.9062, 0.8749], ["H", "2i", 0.3476, 0.562, 0.0279], ["H", "2i", 0.3346, 0.7316, 0.4955], ["H", "2i", 0.4196, 0.6176, 0.733], ["H", "2i", 0.4826, 0.8781, 0.4539], ["H", "2i", 0.4834, 0.1235, 0.7839], ["N", "2i", 0.2963, 0.7111, 0.1252]], "relaxed_in": "r²SCAN+rVV10", "starting_structure": "a measured one from the Crystallography Open Database"}, "ground_state": {"method": "r²SCAN+rVV10", "program": "our DFT code", "energy_above_hull_meV_per_atom": 134, "magnetic_order": "none"}, "run_times": {"this_property": ["Our DFT code, r²SCAN+rVV10 single point with density of states (70 atoms, 45 k-points, 360-point k-mesh for the density of states): 1.8 min on 16 vCPUs (AMD EPYC)."]}}